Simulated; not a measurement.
{"series": "Defects between the atoms in Si, at a charge of 0, as scatterers of heat", "what_changes": "the guest", "about": "These values are gathered from the members' own records, and the series may have further members that aren't given here. A pair of members is compared in the methods that have both. The methods disagree on it if two put it in opposite orders, each by more than any stated margin, and it's otherwise too close to tell if one is within that margin. Signs are counted likewise. A percentage is null where the mean size is within the margin. Agreement between methods doesn't show that they're right.", "quantities": [{"quantity": "the thermal resistivity that 1e20 defects per cm³ add at 300 K, in m K/kW", "methods_and_checks": ["Each value is from VASP's force constants in that method, our T-matrix for one defect, and phono3py's Boltzmann equation, with our own sum over the three lowest branches. HSE06 and PBEsol take part of their force constants from r²SCAN, so the three aren't independent. Scattering by free carriers is left out, and for dopants that give them the measured added resistivity is typically four times r²SCAN's. For other impurities r²SCAN's is typically off by a factor of 1.6, either way. Both missed our pass mark of 1.5. Defects nearly always lower the conductivity, so the tally of signs says little here."], "members": [{"member": "C", "note": "It's rough in r²SCAN and HSE06, for a reason that its own record gives.", "r²SCAN": 9.58, "HSE06": 9.88}, {"member": "N", "r²SCAN": 4.28, "HSE06": 4.13, "PBEsol": 6.22}, {"member": "Ar", "r²SCAN": 6.04, "HSE06": 5.48, "PBEsol": 6.32}, {"member": "Fe", "r²SCAN": 5.27, "HSE06": 5.01, "PBEsol": 5.63}, {"member": "Ni", "note": "It's rough in every method, for a reason that its own record gives.", "r²SCAN": 7.26, "HSE06": 6.62, "PBEsol": 8.79}, {"member": "Cu", "r²SCAN": 6.92, "HSE06": 6.66, "PBEsol": 8.45}, {"member": "Zn", "r²SCAN": 7.77, "HSE06": 7.48, "PBEsol": 8.69}, {"member": "Mo", "r²SCAN": 9.33, "HSE06": 9.08, "PBEsol": 10.1}, {"member": "Ru", "r²SCAN": 9.34, "HSE06": 8.81, "PBEsol": 11.1}, {"member": "Pd", "note": "It's rough in every method, for a reason that its own record gives.", "r²SCAN": 10.2, "HSE06": 9.67, "PBEsol": 12.4}, {"member": "W", "r²SCAN": 17.0, "HSE06": 16.7, "PBEsol": 19.1}, {"member": "Pt", "note": "It's rough in every method, for a reason that its own record gives. ", "r²SCAN": 14.8, "HSE06": 13.8, "PBEsol": 20.3}], "agreement": {"all methods": {"on_each_member's_sign": {"agree": 12, "disagree": 0}, "on_each_pair's_order": {"agree": 60, "disagree": 6}}, "HSE06 against r²SCAN": {"on_each_member's_sign": {"agree": 12, "disagree": 0}, "on_each_pair's_order": {"agree": 63, "disagree": 3}, "mean_difference": -0.372, "mean_absolute_difference_as_percent_of_the_mean_size": 4.7, "mean_absolute_difference_in_changes_between_members_as_percent_of_their_mean_size": 8.4}, "PBEsol against r²SCAN": {"on_each_member's_sign": {"agree": 11, "disagree": 0}, "on_each_pair's_order": {"agree": 52, "disagree": 3}, "mean_difference": 1.72, "mean_absolute_difference_as_percent_of_the_mean_size": 19.2, "mean_absolute_difference_in_changes_between_members_as_percent_of_their_mean_size": 32.8}}}, {"quantity": "the fall in the conductivity, as a mean over directions, at 300 K with 1e20 defects per cm³, in per cent", "methods_and_checks": ["Each value is from VASP's force constants in that method, our T-matrix for one defect, and phono3py's Boltzmann equation, with our own sum over the three lowest branches. HSE06 and PBEsol take part of their force constants from r²SCAN, so the three aren't independent. Scattering by free carriers is left out, and for dopants that give them the measured added resistivity is typically four times r²SCAN's. For other impurities r²SCAN's is typically off by a factor of 1.6, either way. Both missed our pass mark of 1.5. Defects nearly always lower the conductivity, so the tally of signs says little here."], "members": [{"member": "C", "note": "It's rough in r²SCAN and HSE06, for a reason that its own record gives.", "r²SCAN": 60.3, "HSE06": 62.3}, {"member": "N", "r²SCAN": 40.5, "HSE06": 40.9, "PBEsol": 44.2}, {"member": "Ar", "r²SCAN": 49.0, "HSE06": 47.9, "PBEsol": 44.6}, {"member": "Fe", "r²SCAN": 45.6, "HSE06": 45.6, "PBEsol": 41.8}, {"member": "Ni", "note": "It's rough in every method, for a reason that its own record gives.", "r²SCAN": 53.6, "HSE06": 52.6, "PBEsol": 52.8}, {"member": "Cu", "r²SCAN": 52.4, "HSE06": 52.7, "PBEsol": 51.8}, {"member": "Zn", "r²SCAN": 55.2, "HSE06": 55.6, "PBEsol": 52.5}, {"member": "Mo", "r²SCAN": 59.7, "HSE06": 60.3, "PBEsol": 56.3}, {"member": "Ru", "r²SCAN": 59.7, "HSE06": 59.6, "PBEsol": 58.5}, {"member": "Pd", "note": "It's rough in every method, for a reason that its own record gives.", "r²SCAN": 61.8, "HSE06": 61.8, "PBEsol": 61.3}, {"member": "W", "r²SCAN": 73.0, "HSE06": 73.6, "PBEsol": 70.9}, {"member": "Pt", "note": "It's rough in every method, for a reason that its own record gives. ", "r²SCAN": 70.1, "HSE06": 69.8, "PBEsol": 72.1}], "agreement": {"margin": 1.0, "all methods": {"on_each_member's_sign": {"agree": 12, "disagree": 0}, "on_each_pair's_order": {"agree": 56, "disagree": 2, "too_close_to_tell": 8}}, "HSE06 against r²SCAN": {"on_each_member's_sign": {"agree": 12, "disagree": 0}, "on_each_pair's_order": {"agree": 61, "disagree": 0, "too_close_to_tell": 5}, "mean_difference": 0.15, "mean_absolute_difference_as_percent_of_the_mean_size": 1.0, "mean_absolute_difference_in_changes_between_members_as_percent_of_their_mean_size": 8.1}, "PBEsol against r²SCAN": {"on_each_member's_sign": {"agree": 11, "disagree": 0}, "on_each_pair's_order": {"agree": 48, "disagree": 2, "too_close_to_tell": 5}, "mean_difference": -1.25, "mean_absolute_difference_as_percent_of_the_mean_size": 4.1, "mean_absolute_difference_in_changes_between_members_as_percent_of_their_mean_size": 24.4}}}]}